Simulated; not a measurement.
{"formula": "ZnCoO3", "space_group": "P-1", "property": "Bader charges", "method": {"name": "r²SCAN+U (U = 2.3 eV on Co), with Bader's analysis of the density", "program": "our DFT code", "known_error": "In our tests on over 100 crystals, our DFT code's and VASP's mean charges of an element differed by 0.01 e in the median, and by about 0.3 e at most, in perchlorates, where our DFT code's match a calculation with all the electrons."}, "notes": ["A Bader charge is not an oxidation state: in a salt it's usually smaller, and in an alloy it also counts how the atoms share the space.", "Our own script averages the atoms' charges, and gives any maximum of the density on a bond between two like atoms of a non-metal or metalloid to those atoms.", "The remaining notes are on the crystal's structure and ground state.", "In our tests on oxides, the gap in r²SCAN with a U missed measured ones by 0.5 eV on average, and was about as often too wide as too narrow.", "r²SCAN+U can choose the wrong magnetic order, or give one to a crystal that really has none.", "With a U, an order of the d orbitals can distort a crystal far more than it really does."], "structure": {"cell": {"a": 4.873, "b": 4.875, "c": 5.323, "alpha": 91.77, "beta": 116, "gamma": 118.99}, "sites": [["Zn", "2i", 0.2425, 0.3686, 0.1], ["Co", "2i", 0.185, 0.8363, 0.5186], ["O", "2i", 0.0152, 0.5598, 0.7341], ["O", "2i", 0.2704, 0.2148, 0.7295], ["O", "2i", 0.3455, 0.054, 0.2748]], "relaxed_in": "r²SCAN+U (U = 2.3 eV on Co)", "starting_structure": "a calculated one from the Materials Project"}, "values": {"mean_charges_e": {"Zn": 1.4, "Co": 1.68, "O": -1.03}, "mean_basin_volumes_Å3": {"Zn": 8.7, "Co": 6.7, "O": 10.6}}, "ground_state": {"method": "r²SCAN+U", "program": "our DFT code", "energy_above_hull_meV_per_atom": 142, "magnetic_order": "antiferromagnetic"}, "notes_on_the_results": {"notes": ["The remaining notes are on the crystal's structure and ground state.", "The crystal's relaxation began in space group R-3 with 10 atoms in the primitive cell, and didn't keep that symmetry."]}, "run_times": {"this_property": ["Our DFT code, r²SCAN+U single point with Bader charges (10 atoms, 448 k-points, spin-polarised): 54 s on 16 vCPUs (AMD EPYC)."]}}